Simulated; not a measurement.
{"formula": "Zr6PtGe2", "space_group": "P-62m", "property": "optical response and colour of a metal", "method": {"name": "r²SCAN", "program": "dft", "known_error": "In our tests on 21 metals, its reflectance near 633 nm missed the measured one by 4 percentage points in the median, but by 19 to 28 in copper, TiN and AuAl₂, and in an earlier test by 38 in VN."}, "notes": ["The spectrum is that of independent particles, without local fields or spin–orbit coupling. The free electrons' damping isn't calculated, but taken as 0.1 eV. The transitions between bands are smeared by 0.1 eV, and their lifetimes, which would smooth peaks and dips, are left out.", "A reflectance is a flat surface's at normal incidence, and the colour is that of its mirror reflection in daylight. They and ε are means over polarisations. The film is free-standing and has that mean ε, and the sunlight is AM1.5G. The sphere is far smaller than the wavelength, and a value for a range is a mean over photon energy.", "The lowest plasmon is taken as the first energy at which ε₁ rises through zero with an ε₂ under 2, or under 5 if that zero is sharp. The strongest peak of energy loss can lie far higher. Over 8 eV ε₁ often grazes zero, so the plasmon can be many eV wide, and another zero could have counted. Its energy hasn't been tested against measurement."], "values": {"unscreened_plasma_energy_of_free_electrons_eV": 3.09, "least_unscreened_plasma_energy_over_polarisations_eV": 2.12, "polarisation_of_plasmon_and_onset": "along c", "lowest_plasmon_eV": 16.31, "interband_onset_eV": null, "reflectance_percent": {"450 nm": 51, "550 nm": 55, "633 nm": 58, "650 nm": 58}, "permittivity_at_633_nm": {"ε1": -2.6, "ε2": 22}, "interband_ε2": {"0.5 eV": 77, "0.75 eV": 43, "1 eV": 27, "1.25 eV": 29, "1.5 eV": 29, "2 eV": 20, "3 eV": 13, "5 eV": 10}, "plasmonic_quality_−ε1/ε2_at_633_nm": 0.12, "colour_CIELAB": {"L*": 79, "a*": -1, "b*": 4, "C*": 4}, "sunlight_absorbed_by_an_opaque_piece_percent": 42, "daylight_through_a_10_nm_film_percent": 23, "width_of_hyperbolic_range_eV": 0.0, "absorption_of_a_small_sphere_in_water_um2_per_um3": {"400 to 700 nm": 15, "700 to 1350 nm": 4.7}, "mean_interband_ε2_from_800_to_2500_nm": 37}, "structure": {"cell": {"a": 7.625, "c": 3.648}, "sites": [["Zr", "3f", 0.411, 0, 0], ["Zr", "3g", 0.7388, 0, 0.5], ["Pt", "1a", 0, 0, 0], ["Ge", "2d", "1/3", "2/3", 0.5]], "relaxed_in": "r²SCAN", "starting_structure": "a calculated one from the Alexandria database"}, "ground_state": {"method": "r²SCAN", "program": "dft", "energy_above_hull_meV_per_atom": 49, "magnetic_order": "none"}, "notes_on_the_results": {"notes": ["The free electrons' plasma energy is 3.09 eV (2.1 across c and 4.4 along c). The plasmon is given for light polarised along c, where the crystal conducts best. That polarisation's ε₁ first rises through zero at 1.28 eV, but with an ε₂ of 25 that is too damped to count as a plasmon. The lowest zero that is sharp, or has little loss, is the plasmon at 16.31 eV.", "For light polarised along c, the ε₂ of the transitions between bands is already over 1 at 0.3 eV, the lowest energy that is looked at, so no onset is given. A clear window, in which it stays under 1 just above the plasmon, is looked for only where the plasmon lies under 5 eV.", "At 633 nm, by axis, ε is 1.6 + 22i across c and −11 + 22i along c. Depending on the polarisation, it reflects 54% across c and 66% along c, a contrast of 12 points.", "The absorption of a small sphere of it in water has no strong, clear peak between 0.5 and 5 eV, but rises to 50 μm² per μm³ by 5 eV. The sphere's plasmon needs ε₁ near −3.5 and a small ε₂.", "From 1.61 eV to 2.59 eV, ε₁ is negative for one polarisation and positive for another, and that is the widest of several such stretches. But to count as hyperbolic it has to be larger in size than ε₂ in both, and no such range is 0.05 eV wide. Within that stretch it comes nearest at 2.12 eV, where ε is 3.2 + 21i across c and −4.6 + 18i along c."]}, "run_times": {"this_property": ["r²SCAN single point with independent-particle optics (9 atoms, 432 k-points, 149 bands, k·p interpolation between the k-points): 1.7 min on 4 vCPUs (AMD EPYC)."]}}